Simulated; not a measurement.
{"formula": "BN", "space_group": "P6_3mc", "property": "dielectric response", "method": {"name": "r²SCAN perturbation theory, at 0 K", "program": "dft", "known_error": "In our tests against measurements, in r²SCAN, electronic permittivities of main-group and closed-shell compounds were typically 4% too high (65 crystals), and static ones under 20 were 4% off (85, mostly measured at room temperature)."}, "notes": ["The indices and the reflectance, at normal incidence, hold well below the gap and above the vibrations, and the polarisability is by Clausius and Mossotti's relation. A single permittivity is a mean over directions, and the single index and the reflectance follow from the mean electronic permittivity. The principal indices are listed lowest first, and the birefringence is their spread.", "Tensors have x along a and y in the plane of a and b, and a Born tensor is that of the atom at its site's listed position, with a row for each direction of the field.", "The listed frequencies are harmonic, at Γ and transverse, with each degenerate set given once. Stability away from Γ wasn't calculated.", "The static permittivity is for a cell that keeps its shape, so it leaves out any part from a piezoelectric strain.", "The remaining notes are on the crystal's structure and ground state.", "The gap in r²SCAN is typically 20 to 30% too narrow, by our tests."], "values": {"static_permittivity": 6.86, "electronic_permittivity": 4.46, "ionic_permittivity": 2.4, "refractive_index": 2.11, "principal_refractive_indices": [2.1, 2.1, 2.136], "birefringence": 0.037, "reflectance_below_the_gap": 0.128, "electronic_polarisability_Å3_per_formula_unit": 1.51, "static_permittivity_tensor": [[6.67, 0, 0], [0, 6.67, 0], [0, 0, 7.23]], "electronic_permittivity_tensor": [[4.41, 0, 0], [0, 4.41, 0], [0, 0, 4.56]], "born_charges_e": [{"site": "B", "mean": 1.95, "tensor": [[1.92, 0, 0], [0, 1.92, 0], [0, 0, 2.02]]}, {"site": "N", "mean": -1.95, "tensor": [[-1.92, 0, 0], [0, -1.92, 0], [0, 0, -2.02]]}], "infrared_active_frequencies_cm-1": [1023, 1057], "permittivity_that_each_adds": [0.89, 1.51], "other_optical_frequencies_cm-1": [487, 951, 974, 1146], "highest_polar_longitudinal_frequency_cm-1": 1300}, "measured": ["Measured on BN (zincblende, F-43m): electronic permittivity 4.5.", "Measured on BN (cubic, F-43m): electronic permittivity 4.5 (300 K).", "Measured on BN (F-43m): electronic permittivity 4.5.", "Measured on BN (hexagonal layered (h-BN), P63/mmc): highest zone-centre phonon 1365 cm⁻¹ (powder, Raman spectroscopy).", "Measured on BN (hexagonal, AA' stacking, P63/mmc): highest zone-centre phonon 1366 cm⁻¹ (Raman spectroscopy).", "Measured on BN (hexagonal, P63/mmc): highest zone-centre phonon 1370 cm⁻¹ (Lorentz oscillator parameters from literature infrared data).", "Measured on BN (cubic, F-43m): refractive index 2.12.", "Measured on BN (cubic, F-43m): refractive index 2.097 (at 712.5 nm, 300 K).", "Measured on BN (phase not stated): refractive index 2.1 (long-wavelength electronic limit).", "Measured on BN (hexagonal layered (hBN), P63/mmc): size of the birefringence 0.9 (single crystal, at 250 nm, optically negative, imaging spectroscopic ellipsometry).", "Measured on BN (phase not stated): static permittivity 7.1 (298 K, from infrared measurement).", "Measured on BN (phase not stated): static permittivity 4.15 (283 K, at 10 kHz).", "Measured on BN (cubic, F-43m): zone-centre LO phonon 1305 cm⁻¹ (zero-pressure intercept of linear pressure fit, Raman spectroscopy).", "Measured on BN (cubic, F-43m): zone-centre LO phonon 1304 cm⁻¹ (polycrystal, 300 K, Raman).", "Measured on BN (cubic, zinc blende, F-43m): zone-centre LO phonon 1305 cm⁻¹ (298 K, Raman scattering)."], "structure": {"cell": {"a": 2.544, "c": 4.208}, "sites": [["B", "2b", "1/3", "2/3", 0], ["N", "2b", "1/3", "2/3", 0.3746]], "relaxed_in": "r²SCAN", "starting_structure": "a calculated one from the Materials Project"}, "ground_state": {"method": "r²SCAN", "program": "dft", "energy_above_hull_meV_per_atom": 78, "magnetic_order": "none"}, "notes_on_the_results": {"notes": ["Of the 2.40 that the ions add to the mean permittivity, 1.51 comes from the vibration at 1057 cm⁻¹ (kinetic energy 56% B and 44% N) and 0.89 from that at 1023 cm⁻¹ (56% B and 44% N). The polar vibrations' mean frequency, weighted by what each adds and taken over inverse squares, is 1044 cm⁻¹.", "The lowest optical vibration's kinetic energy is 60% N and 40% B, and the highest one's 73% B and 27% N.", "The remaining notes are on the crystal's structure and ground state.", "The crystal lies 78 meV per atom above another structure of this formula, a measured one (COD 9008997) in space group P6_3/mmc, whose strongest bonds, judged by their lengths, form layers."]}, "run_times": {"this_property": ["r²SCAN DFPT Γ-point phonons, permittivity and Born charges with their ground state (4 atoms, 486 k-points, further k-points of its own for the field's response): 9 s on 4 vCPUs (AMD EPYC)."]}}